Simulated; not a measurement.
{"step": "AlF2* → AlF* + F*", "face": "Mo(321)", "about": "Part of a network of reactions for the thermal atomic layer deposition of Mo on itself. The slab was cut from the crystal at rev-vdW-DF2's lattice (a = 3.149 Å), and is 8.2 Å thick, with its lowest 45% of atoms held. It has narrow (110) terraces, between close-packed steps. In rev-vdW-DF2's tests of this slab with Cl, CO and an adatom, a finer k-mesh than the energies' moved an energy of adsorption by up to 0.02 eV (0.9%), a wider cell (where the site was the same) by 0.010 eV (0.5%), and more held layers by 0.007 eV (0.4%), where the percentages are of those energies' mean size.", "method": "Plane-wave PAW DFT in our DFT code. rev-vdW-DF2 made the structures and vibrations, from starts that learned potentials proposed, and r²SCAN+rVV10, optB88-vdW and RPBE are single points on those structures. optB88-vdW is close kin to rev-vdW-DF2, so their agreement shows little, and RPBE has no dispersion, so it binds large fragments too weakly. A star marks what is adsorbed. Each fragment is alone in its cell on a clean face, where a film that grows is crowded and rough. Energies are electronic, with no zero-point energy unless they say so. The slab is Mo66, with its lowest 30 atoms held, in a cell of 1.11 nm² by 25 Å, with a dipole correction. Its k-mesh is 2×2 shifted for structures and 3×3 for energies, which are extrapolated from a Gaussian smearing of 0.2 eV. Each energy had a search for lower electronic states. rev-vdW-DF2's also tested for a magnet, and the other methods have spin only where it found one. Wavenumbers are with the slab held still, so by the reduced mass the stretch of a bond to one of its atoms is too low, by up to about half where that atom is much the lighter. Reactants and products are each at their lowest found, and apart, from runs that aren't among those timed here. Atoms count as bonded within 1.22 times the sum of their covalent radii plus 0.1 Å, and hollows of different stacking aren't told apart.", "search": "The learned potential PET-MAD began 18 scans and 40 guesses with the bonds half made, and refined the lowest, which it also tried at 24 other places. Another learned potential climbed from 32 copies of the lowest tops. DFT tried 2 of the lowest paths, and a lower one may exist. Moves between sites and conformers are taken to be faster than the step. One calculator jumped between all these structures, which is the likely cause of any warning on its trajectory's energy.", "known_errors": ["Against 15 barriers of small molecules on Ru, Rh, Ir and NiAl, derived from measurements (three are those of functionals that match molecular beams, one of them RPBE), the mean absolute error was 0.41 eV (46% of the mean size) in rev-vdW-DF2, 0.50 (55%) in r²SCAN+rVV10, 0.35 (39%) in optB88-vdW and 0.16 (18%) in RPBE. On average rev-vdW-DF2 put the 7 from the gas 0.56 eV (77%) too low, the 5 splittings on the surface 0.29 eV (31%) too low and the 3 recombinations 0.28 eV (22%) too high. In rev-vdW-DF2, 29 differences between them of over 0.2 eV (0.87 on average) were 58% off, and 86% had the right sign. So rev-vdW-DF2 missed our pass mark (0.2 eV and 25%, with differences under 50% off and 85% right in sign). RPBE met it. Trends between faces are barely tested. No measured case had a halogen, a precursor or a large ligand, or was on Mo or a silicide.", "In all 26 whole reactions that were checked against tabulated enthalpies (of metal halides, carbonyls and RuO₄), all four methods put the way from the gaseous precursor to the film too far uphill, by a mean 1.6 to 1.9 eV a molecule (47% to 57% of the mean size). Their spread doesn't show this error, and how it's shared among the steps is unknown.", "A random 162 steps were searched again on PET-MAD alone, about three times as hard and from another seed. In rev-vdW-DF2 its top was over 0.1 eV lower (about 14% of a typical barrier) in 24, and that much higher in 11. Only 10 of the lower ones were converged saddles that lead to the products, and those were at most 0.5 eV lower.", "As a test of the program alone, VASP made r²SCAN+rVV10 single points on the same structures for 1099 steps of smaller fragments without spin. Its barriers differed from our DFT code's by a mean 0.004 eV (0.6% of their mean size), and by at most 0.03."], "outcome": "The top is a saddle that was converged on DFT's forces, with a negative curvature along its mode. DFT relaxations from its two sides gave the structures before and after it. Those could stop at 0.05 eV/Å, so either may be a shelf and no true minimum.", "top_above_the_reactants_eV": {"rev-vdW-DF2": 0.1, "r²SCAN+rVV10": 0.09, "optB88-vdW": 0.13, "RPBE": 0.12, "range": "0.04 eV, 36% of their mean size (0.04 eV without RPBE)"}, "reaction_energy_eV": {"rev-vdW-DF2": -0.3, "r²SCAN+rVV10": -0.35, "optB88-vdW": -0.27, "RPBE": -0.36, "range": "0.09 eV, 28% of their mean size (0.08 eV without RPBE)", "signs": "agree"}, "rates": {"about": "By transition-state theory, at kT/h over the highest in free energy of the top and the two sides, with no tunnelling, diffusion or count of equivalent paths. Where two fragments meet, a constant is per site, and is to be multiplied by both coverages. The adsorbate's atoms vibrate harmonically on a rigid slab, with imaginary modes and those under 50 cm⁻¹ raised to that, which understates the entropy of what is loosely bound.", "°C": [200, 300, 400], "forward": {"rev-vdW-DF2_zero_point_change_to_the_top_eV": -0.02, "rev-vdW-DF2_prefactor_over_the_top_at_300_°C_per_s": "2.3e+12", "log10_rate_constant_per_s": {"rev-vdW-DF2": [11.4, 11.6, 11.7], "r²SCAN+rVV10": [11.6, 11.7, 11.8], "optB88-vdW": [11.1, 11.4, 11.5], "RPBE": [11.2, 11.4, 11.6], "range": [0.5, 0.3, 0.3], "range_without_RPBE": [0.5, 0.3, 0.3]}}, "backward": {"rev-vdW-DF2_zero_point_change_to_the_top_eV": -0.01, "rev-vdW-DF2_prefactor_over_the_top_at_300_°C_per_s": "2.5e+12", "log10_rate_constant_per_s": {"rev-vdW-DF2": [8.1, 8.9, 9.4], "r²SCAN+rVV10": [7.8, 8.6, 9.2], "optB88-vdW": [8.2, 9.0, 9.5], "RPBE": [7.3, 8.2, 8.8], "range": [0.9, 0.8, 0.7], "range_without_RPBE": [0.4, 0.4, 0.3]}}}, "in_rev-vdW-DF2": {"apart": {"AlF2*": "Al to 6 Mo; F to 1 Mo", "AlF*": "Al to 6 Mo", "F*": "F to 2 Mo"}, "along_the_path": {"before": {"eV_against_the_top_on_the_structures_mesh": -0.03, "parting_Al1–F2_Å": 1.92, "bonded": "Al to 6 Mo; F to 2 Mo"}, "top": {"eV_against_the_top_on_the_structures_mesh": 0.0, "parting_Al1–F2_Å": 2.27, "bonded": "Al to 6 Mo; F to 2 Mo"}, "after": {"eV_against_the_top_on_the_structures_mesh": -0.06, "parting_Al1–F2_Å": 2.9, "bonded": "Al to 5 Mo; F to 2 Mo"}}, "at_the_top": {"bonds_to_the_slab_Å": {"Al1–Mo(s)": [2.67, 2.71, 2.92, 3.02, 3.07, 3.23], "F2–Mo(s)": [2.17, 2.2]}, "own_bonds_Å": {"Al1–F2": 2.27, "Al1–F3": 1.67}, "bader_charge_e": -0.29, "bader_charges_e": {"Al1": 1.36, "F2": -0.77, "F3": -0.88}, "work_function_eV": {"clean": 4.45, "with_it": 5.03}, "d_band_centre_of_the_bonded_atoms_when_clean_eV": -0.2, "largest_move_of_a_slab_atom_Å": 0.12, "wavenumbers_cm-1": "101i 59 134 146 151 192 220 391 786", "structure_Å": "Al1 0.00 0.00 0.96; F2 -1.73 -1.28 1.67; F3 0.30 0.29 2.58; Mo(s) -1.09 0.19 -1.47; Mo(s) 0.94 -1.69 -1.36; Mo(s) 1.95 0.76 -0.76; Mo(s) -0.10 2.58 -0.71; Mo(s) -3.07 -0.55 0.08; Mo(s) -1.07 -2.56 0.05"}}, "run_times": ["a search for a fragment's poses with the learned potential PET-MAD (69 atoms): 288 s on 16 vCPUs (Intel Xeon).", "a search for a step's saddles with the learned potential PET-MAD (69 atoms): 379 s on 16 vCPUs (AMD EPYC).", "rev-vdW-DF2 search for a saddle and its ends in our DFT code, with the learned potential PET-MAD choosing the steps (69 atoms): 522 s on 16 vCPUs (AMD EPYC).", "rev-vdW-DF2 relaxation of a slab in our DFT code (66 atoms): 29 s on 16 vCPUs (AMD EPYC).", "rev-vdW-DF2 single point on a slab in our DFT code, with a search for lower electronic states, 3 runs (66 to 69 atoms): 16 to 373 s each on 16 vCPUs (AMD EPYC).", "r²SCAN+rVV10 single point on a slab in our DFT code, with a search for lower electronic states, 2 runs (66 to 69 atoms): 117 to 141 s each on 16 vCPUs (AMD EPYC).", "optB88-vdW single point on a slab in our DFT code, with a search for lower electronic states, 2 runs (66 to 69 atoms): 36 to 53 s each on 16 vCPUs (AMD EPYC).", "RPBE single point on a slab in our DFT code, with a search for lower electronic states, 2 runs (66 to 69 atoms): 34 to 48 s each on 16 vCPUs (AMD EPYC).", "searches for saddles and their ends with a learned potential, and not DFT (69 atoms): 22 s on one shared H100.", "rev-vdW-DF2 force constants of an adsorbate by finite differences in our DFT code (69 atoms): 327 s on 16 vCPUs (Intel Xeon)."]}